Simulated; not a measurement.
{"formula": "Cs2GeW3O12", "space_group": "C2", "property": "relaxed structure and formation energy", "method": {"name": "r²SCAN", "program": "dft", "known_error": "On oxides and halides in our tests, it missed measured formation enthalpies by 0.07 eV per atom and volumes by 1% on average. Its competing phases and elements may have used any of our builds. Put on one zero, their energies agreed within 0.13 meV per atom in nine of ten, but about one magnetic run in fifty ended in another state."}, "notes": ["A learned potential took the relaxation's first steps, and DFT finished it. No distortion of lower symmetry was looked for, except any that an order of spins or orbitals brings, so the crystal may be unstable against one.", "The values with spin–orbit coupling rest on a further run, with no atom moved. All the others leave it out.", "The hull is built from a list of measured and predicted phases of these elements, in the same method. Most of those were relaxed by a learned potential and then loosely by DFT, which in a few left the potential's cell as it was.", "In our tests the cohesive energies of 22 transition metals missed by 0.4 eV per atom on average, and a compound carries its elements' errors in proportion.", "A label such as W1 counts that element's sites, in the structure's order.", "The formation energy is relative to bcc Cs, diamond Ge, bcc W and O₂ molecules.", "Our list of phases has no other structure of this formula, so none was compared.", "In a wide-gap oxide of Ti, V, Nb, Ta, Mo or W, the gap in r²SCAN is typically 0 to 15% below the measured edge of absorption, by our tests."], "structure": {"cell": {"a": 12.093, "b": 7.357, "c": 7.081, "beta": 122.8}, "sites": [["Cs", "4c", 0.1296, 0, 0.373], ["Ge", "2a", 0, 0.4742, 0], ["W", "2b", 0, 0.5122, 0.5], ["W", "4c", 0.2481, 0.2563, 0.9802], ["O", "4c", 0.0576, 0.4766, 0.3058], ["O", "4c", 0.1235, 0.6564, 0.0571], ["O", "4c", 0.1246, 0.2939, 0.0572], ["O", "4c", 0.1284, 0.6721, 0.6848], ["O", "4c", 0.1318, 0.3014, 0.6831], ["O", "4c", 0.1837, 0.9833, 0.9449]], "relaxed_in": "r²SCAN", "before_relaxation": {"source": "a guess, made by putting other elements into another crystal's structure, and relaxing or resizing it with learned potentials", "space_group": "C2", "cell": {"a": 12.072, "b": 7.372, "c": 7.078, "beta": 122.37}, "sites": [["Cs", "4c", 0.1298, 0, 0.3711], ["Ge", "2a", 0, 0.472, 0], ["W", "2b", 0, 0.5175, 0.5], ["W", "4c", 0.2469, 0.2573, 0.9756], ["O", "4c", 0.0576, 0.4769, 0.3059], ["O", "4c", 0.1234, 0.6556, 0.0571], ["O", "4c", 0.1247, 0.2923, 0.0575], ["O", "4c", 0.128, 0.6741, 0.6832], ["O", "4c", 0.1317, 0.3003, 0.6819], ["O", "4c", 0.1841, 0.9824, 0.9463]]}}, "values": {"formation_energy_eV_per_atom": -2.313, "energy_above_hull_meV_per_atom": 0, "cohesive_energy_eV_per_atom": 5.83, "band_gap_eV": 3.16, "gap_is_direct": false, "least_direct_gap_eV": 3.21, "density_g_per_cm3": 6.78, "volume_Å3_per_atom": 14.71, "magnetic_order": "none", "formation_energy_with_spin_orbit_eV_per_atom": -2.303, "band_gap_with_spin_orbit_eV": 3.12, "least_direct_gap_with_spin_orbit_eV": 3.18, "dimensions_of_bonding": 3, "is_polar": true, "nearest_neighbours_Å": {"W–O": 1.81, "Ge–O": 1.88, "Cs–O": 3.09}, "neighbours": {"Cs": "16 O at 3.09 to 3.80 Å [2 more O at 3.86 to 3.92 Å]", "Ge": "6 O at 1.88 Å [GeO₆ octahedron]", "W1 and W2": "6 O (4 at 1.81 to 1.87 and 2 at 2.10 to 2.12 Å) [WO₆ octahedron, uneven bonds, angles 81 to 99°]", "O1": "1 W at 1.87 Å, 1 Ge at 1.88 Å (W–O–Ge 143°) and 2 Cs at 3.19 and 3.58 Å", "O2 and O3": "1 W at 1.86 to 1.87 Å, 1 Ge at 1.88 Å (W–O–Ge 136 to 151°) and 1 Cs at 3.09 to 3.35 Å", "O4, O5 and O6": "2 W (1 at 1.81 to 1.82 and 1 at 2.10 to 2.12 Å) (135 to 144° apart) and 2 Cs at 3.11 to 3.44 Å"}, "shortest_distances_of_other_pairs_Å": {"Ge–W": 3.47, "W–W": 3.61, "Cs–W": 3.96}, "lowest_mixture_of_other_formulas": [{"formula": "Cs6W11O36", "space_group": "R-3c", "share_of_atoms": 0.736, "formation_energy_eV_per_atom": -2.405}, {"formula": "GeO2", "space_group": "P4_2/mnm", "share_of_atoms": 0.167, "formation_energy_eV_per_atom": -1.818, "structure_is_from": "the Materials Project"}, {"formula": "Cs2WO4", "space_group": "Pnma", "share_of_atoms": 0.097, "formation_energy_eV_per_atom": -2.377, "structure_is_from": "the Materials Project"}], "energy_above_that_mixture_meV_per_atom": -8}, "notes_on_the_results": {"notes": ["Through its 6 O, Ge shares corners with 6 W. Through its 6 O, each W shares corners with 2 Ge and 4 W (W–O–W 135 to 144°). That count leaves out Cs.", "The relaxed crystal is itself among the listed phases, one built by analogy with a form of Cs₂GeTe₃O₁₂.", "No moments survive from a start with parallel spins.", "The band gap is indirect, from the zone-boundary point k = (1, 0, −0.5) to the zone-boundary point k = (1, 0, 0). The least direct gap lies at the zone-boundary point k = (1, 0, 0). Here k is in the reciprocal axes of the conventional cell."]}, "run_times": {"relaxation_and_ground_state": ["The learned potential PET-MAD, first guess at the structure, which DFT may not use (18 atoms): 12 s on 4 vCPUs (Intel Xeon).", "r²SCAN single point, 2 runs (18 atoms): 8 s (24 k-points) and 14 s (36 k-points, spin-polarised) on 4 vCPUs (AMD EPYC).", "r²SCAN single point (18 atoms, 144 k-points): 12 s on 16 vCPUs (AMD EPYC).", "r²SCAN relaxation (18 atoms, 36 k-points, 7 steps): 14 s on 16 vCPUs (AMD EPYC).", "r²SCAN single point with band energies (18 atoms, 36 k-points, bands at 78 k-points): 9 s on 16 vCPUs (AMD EPYC).", "r²SCAN single point with band energies (18 atoms, 36 k-points, bands at 27 k-points): 45 s on 4 vCPUs (Intel Xeon).", "r²SCAN+SOC single point with band energies (18 atoms, 24 k-points, bands at 9 k-points): 10 s on 16 vCPUs (AMD EPYC).", "Together these used 17 vCPU-minutes."]}}